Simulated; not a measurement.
{"formula": "NaNpCl4", "space_group": "Imma", "property": "relaxed structure and formation energy", "method": {"name": "r²SCAN+rVV10", "program": "dft", "known_error": "On compounds of Pa to Cm in our tests, with or without rVV10, it missed over 50 measured formation enthalpies by 0.07 to 0.08 eV per atom and 147 volumes by 2.2% on average."}, "notes": ["A learned potential took the relaxation's first steps, and DFT finished it. No distortion of lower symmetry was looked for, except any that an order of spins or orbitals brings, so the crystal may be unstable against one.", "The values with spin–orbit coupling rest on a further run, with no atom moved and the spins started along c. All the others leave it out. With Pa to Cm we haven't tested the coupling's effect on the formation energy against measurement, and it can differ much between functionals and between programs.", "The hull is built from a list of measured and predicted phases of these elements, in the same method. Most of those were relaxed by a learned potential and then loosely by DFT, which in a few left the potential's cell as it was.", "In our tests the cohesive energies of Th to Cm missed by up to 1 eV per atom.", "A label such as Cl1 counts that element's sites, in the structure's order.", "The formation energy is relative to bcc Na, α-Np and Cl₂ molecules.", "Our list of phases has no other structure of this formula, so none was compared.", "A partly filled 5f shell has several states in r²SCAN, and a calculation can end in one that is up to 0.1 eV per atom above the lowest, with another gap and another ranking of the magnetic orders.", "The moments on neptunium are the spins alone, without the orbital moment, which opposes the spin and is usually as large or larger. The real moments on neptunium, and their order, may be quite different, or they may vanish.", "Neptunium has no stable isotope, so this crystal is radioactive.", "Its gap is called direct or indirect in the zone of the magnetic cell, which is twice as large as the crystal's primitive cell and folds its bands. r²SCAN puts the filled 5f levels of neptunium too high and the empty ones too low, so the real gap may be much wider than r²SCAN's, as it was by 1.5 to 2 eV in our tests of three dioxides.", "With spin–orbit coupling a gap in r²SCAN+rVV10 is usually too narrow, so it needn't be nearer the real one than the gap without.", "r²SCAN+rVV10 can choose the wrong magnetic order, or give one to a crystal that really has none."], "caution": "Some of these results are doubtful; see the notes after them.", "structure": {"cell": {"a": 7.709, "b": 8.454, "c": 11.297}, "sites": [["Na", "4c", 0.25, 0.25, 0.25], ["Np", "4a", 0, 0, 0], ["Cl", "8h", 0, 0.0221, 0.2381], ["Cl", "8i", 0.2358, 0.25, 0.0015]], "relaxed_in": "r²SCAN+rVV10", "before_relaxation": {"source": "a calculated one from the Alexandria database", "space_group": "Imma", "cell": {"a": 8.152, "b": 8.408, "c": 11.917}, "sites": [["Na", "4c", 0.25, 0.25, 0.25], ["Np", "4a", 0, 0, 0], ["Cl", "8h", 0, 0.0238, 0.2251], ["Cl", "8i", 0.2232, 0.25, 0.0016]]}}, "values": {"formation_energy_eV_per_atom": -2.283, "energy_above_hull_meV_per_atom": 122, "cohesive_energy_eV_per_atom": 4.17, "band_gap_eV": 1.88, "gap_is_direct": true, "least_direct_gap_eV": 1.88, "density_g_per_cm3": 3.63, "volume_Å3_per_atom": 30.68, "magnetic_order": "antiferromagnetic", "kind_of_order_is_decided_in_this_method": false, "net_moment_μB_per_formula_unit": 0.0, "formation_energy_with_spin_orbit_eV_per_atom": -2.242, "band_gap_with_spin_orbit_eV": 1.72, "dimensions_of_bonding": 3, "is_polar": false, "nearest_neighbours_Å": {"Np–Cl": 2.7, "Na–Cl": 2.73}, "neighbours": {"Na": "6 Cl (4 at 2.73 and 2 at 2.81 Å) [NaCl₆ octahedron, angles 86 to 94°]", "Np": "6 Cl (2 at 2.70 and 4 at 2.79 Å) [NpCl₆ octahedron, angles 81 to 99°]", "Cl1": "1 Np at 2.70 Å and 2 Na at 2.73 Å", "Cl2": "2 Np at 2.79 Å and 1 Na at 2.81 Å"}, "shortest_distances_of_other_pairs_Å": {"Na–Na": 3.85}, "lowest_mixture_of_other_formulas": [{"formula": "NpCl3", "space_group": "P6_3/m", "share_of_atoms": 0.667, "formation_energy_eV_per_atom": -2.533, "structure_is_from": "the Materials Project"}, {"formula": "NaCl", "space_group": "Fm-3m", "share_of_atoms": 0.333, "formation_energy_eV_per_atom": -2.147, "structure_is_from": "the Materials Project"}], "energy_above_that_mixture_meV_per_atom": 122}, "notes_on_the_results": {"notes": ["Through its 6 Cl, Na shares edges with 2 Na and 4 Np. Through its 6 Cl, Np shares edges with 4 Na and 2 Np.", "Its orders lie further apart than couplings of spins could put them, mostly by their fillings of the 5f orbitals, so the order is in doubt."]}, "run_times": {"relaxation_and_ground_state": ["The learned potential PET-OMat, first guess at the structure, which DFT may not use (12 atoms): 8 s on 4 vCPUs (Intel Xeon).", "r²SCAN+rVV10 single point, 5 runs (12 atoms, spin-polarised): from 43 s (3×3×3 k-mesh, light settings) to 95 s (3×3×3 k-mesh) on 4 vCPUs (Intel Xeon), summing to 5.1 min.", "r²SCAN+rVV10 single point, 7 runs (spin-polarised): from 23 s (24 atoms, 16 k-points, light settings) to 7.1 min (24 atoms, 63 k-points) on 16 vCPUs, summing to 13 min.", "r²SCAN+rVV10 relaxation (12 atoms, 3×3×3 k-mesh, spin-polarised, 9 steps): 2.5 min on 16 vCPUs (Intel Xeon).", "r²SCAN+rVV10 single point with band energies, 3 runs (24 atoms, spin-polarised): from 1.9 min (15 k-points, bands at 10 k-points) to 7.8 min (63 k-points, bands at 59 k-points) on 16 vCPUs (Intel Xeon), summing to 16 min.", "r²SCAN+rVV10+SOC single point with band energies, 2 runs (24 atoms, 15 k-points): 10 min (bands at 10 k-points) and 73 min (with a search for the band edges over many further k-points) on 16 vCPUs (Intel Xeon).", "Together these used 31 vCPU-hours."]}}